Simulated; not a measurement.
{"material": "amorphous In₇₄Mg₂₆ oxide", "nominal_atomic_percent": {"In": 31.22, "Mg": 10.97, "O": 57.81}, "how_its_cells_were_made": "The learned potential PET-MAD-S 1.6 cooled 6 melts of about 100 atoms (starting temperature 3100 to 3600 K) at 72 to 670 K/ps, with its pressure corrected to DFT's, to 45% of their starting temperature, and then to 300 K in a few ps. VASP, in r²SCAN+rVV10 without spin, then relaxed each glass's atoms and volume at 0 K. Springs kept the hot anions from pairing. So fast a quench leaves more disorder than a real glass has, and the composition may really crystallise or unmix.", "cell": "Number 6 of 6. One cell's values scatter about the glass's.", "atoms_in_the_cell": {"In": 30, "Mg": 11, "O": 56}, "structure": {"method": "A learned potential's quench, last relaxed in r²SCAN+rVV10 by our DFT code.", "cubic_cell_side_angstrom": 10.786, "positions_angstrom": {"In": [[3.47, 10.68, 4.42], [6.12, 10.74, 2.52], [7.95, 5.86, 5.43], [0.08, 7.33, 9.88], [10.31, 3.74, 4.63], [1.74, 0.0, 7.79], [2.17, 5.03, 9.41], [9.98, 10.17, 10.2], [8.93, 9.13, 2.62], [4.04, 1.99, 1.32], [2.61, 7.51, 0.91], [10.57, 5.97, 2.14], [4.85, 5.3, 6.61], [1.46, 2.05, 10.37], [7.12, 1.87, 10.32], [4.57, 3.0, 8.81], [10.24, 2.33, 7.6], [5.78, 8.74, 5.79], [5.67, 7.48, 2.72], [9.57, 9.0, 6.54], [2.53, 5.76, 3.77], [4.87, 4.99, 0.81], [4.97, 2.94, 4.45], [9.74, 4.0, 10.37], [9.38, 1.58, 2.13], [8.02, 7.05, 8.31], [4.8, 0.57, 7.21], [4.78, 7.84, 9.26], [2.54, 8.03, 7.06], [7.97, 1.4, 5.15]], "Mg": [[1.01, 8.46, 4.36], [1.3, 10.19, 1.69], [7.98, 6.47, 0.51], [7.58, 4.16, 2.5], [6.53, 9.48, 10.61], [3.82, 10.41, 10.12], [7.32, 3.44, 7.58], [2.38, 3.15, 6.29], [0.24, 0.29, 5.05], [0.48, 5.98, 6.64], [7.39, 10.58, 7.94]], "O": [[4.57, 1.14, 3.18], [5.49, 9.84, 8.82], [0.31, 0.76, 9.12], [9.42, 7.58, 1.34], [10.68, 2.52, 0.82], [4.57, 7.25, 7.21], [1.61, 10.28, 3.67], [6.79, 7.51, 9.96], [9.72, 8.68, 8.74], [5.03, 9.25, 3.76], [8.96, 5.16, 3.84], [2.54, 0.62, 0.72], [7.49, 8.68, 7.05], [4.28, 8.76, 0.41], [6.56, 5.82, 1.76], [3.88, 6.46, 2.29], [3.8, 6.19, 10.19], [7.02, 5.48, 7.27], [10.05, 1.76, 4.09], [5.5, 0.61, 0.51], [1.05, 8.89, 0.18], [4.53, 3.67, 2.38], [3.63, 4.53, 5.03], [8.64, 2.86, 9.03], [0.63, 3.57, 9.09], [3.27, 4.28, 7.79], [5.55, 3.36, 6.66], [2.75, 9.22, 8.77], [1.12, 5.92, 0.31], [9.92, 9.12, 4.42], [6.99, 3.0, 4.1], [9.23, 5.99, 9.64], [3.81, 9.66, 6.21], [1.08, 1.5, 6.48], [10.13, 10.52, 1.49], [9.49, 6.82, 6.52], [3.17, 3.34, 10.59], [1.8, 6.95, 5.42], [0.66, 4.13, 6.28], [3.67, 1.66, 5.66], [8.79, 3.13, 6.24], [6.96, 8.93, 1.74], [9.02, 4.85, 1.27], [9.14, 0.35, 6.72], [0.9, 4.58, 3.26], [6.4, 0.1, 5.95], [1.33, 6.65, 8.27], [0.91, 9.42, 6.35], [6.32, 1.64, 8.36], [5.92, 3.76, 10.19], [1.35, 7.4, 2.73], [6.28, 6.94, 4.73], [7.67, 2.42, 1.43], [7.99, 10.68, 9.95], [3.36, 1.19, 8.71], [7.98, 0.2, 3.33]]}}, "density": {"method": "The volume that VASP's r²SCAN+rVV10 gave after the learned potential's quench.", "known_error": "It was 4% from the measured density (root mean square) in 45 oxide glasses and dense films.", "g_per_cm3": 6.1}, "thermal_conductivity": {"method": "Calculated by the harmonic theory of Allen and Feldman, in r²SCAN+rVV10 without spin, by our plane-wave PAW DFT code. That relaxed the cell's atoms again at its volume, to 0.003 eV/Å, and found its force constants by perturbation theory, at 500 eV and Γ. They were interpolated to 4×4×4 wavevectors, with the long-ranged forces of the Born charges. A mode's diffusivity sums its couplings to the others by the heat flux, and we gave that sum's delta function a Gaussian's standard deviation of 1.1 meV, which is four spacings of the lower half of the modes. The modes have Bose–Einstein statistics, and the structure is frozen at every temperature. Anharmonicity, the long free paths of sound waves, any electrons' heat and a film's interfaces are left out.", "known_error": "It usually reads low, and it failed its check on films. For about 55 bulk oxide glasses at room temperature, it gave a median 0.8 of the measured value, and 0.65 to 1.1 for eight in ten. About a quarter of those were measured as diffusivities, which we multiplied by our own heat capacities. For 19 oxide and nitride films the median was 0.8 too, but that range was 0.5 to 1.6, and it predicted the changes between one laboratory's films no better than assuming none. In–Zn and In–Ga–Zn oxides read 0.45 to 0.75, and no oxide of Hf or Zr could be checked. Other temperatures are nearly unchecked, and the cold values can be much lower still, as Si₃N₄'s was at 100 K.", "cautions": ["Some of these results are doubtful; see the notes after them."], "at_300_k_w_per_m_k": 0.812, "along_x_y_and_z_at_300_k_w_per_m_k": [0.823, 0.776, 0.836], "by_temperature_w_per_m_k": {"100 K": 0.425, "150 K": 0.578, "200 K": 0.687, "250 K": 0.761, "300 K": 0.812, "400 K": 0.872, "500 K": 0.904, "600 K": 0.923}, "notes_on_the_results": {"cautions": ["In this cell, the Bragg reflections are near or over our limit for a glass, so there may be some crystalline order."]}}, "dielectric_response": {"method": "Perturbation theory in r²SCAN+rVV10 by our DFT code, on a shifted 2×2×2 mesh, with the ions' part from the harmonic modes at Γ. One soft mode can dominate that part in a cell.", "known_error": "These weren't themselves checked against measurements. In 356 oxide cells both constants were a median 2% above those of a method in VASP, whose static constant erred by about 25% against measured oxides. That one was 1.6 to 1.8 times too high for five of nine films with much La or Zr, and only 0.4 to 0.6 of the four highest measured constants, those of Nb₂O₅, SrTa₂O₆, LaLuO₃ and a bismuth borate.", "electronic_dielectric_constant": 4.13, "static_dielectric_constant": 14.0, "mean_born_charges_e": {"In": 3.16, "Mg": 2.07, "O": -2.1}}, "notes_on_the_results": {"remarks": ["3 of the 6 melts showed Bragg peaks at first, and ended amorphous only when cooled again, faster."]}, "run_times": ["r²SCAN+rVV10 relaxation, perturbation theory with a field and Allen–Feldman sums in our DFT code (97 atoms): 627 s on 16 vCPUs (AMD EPYC)."]}